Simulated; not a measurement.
{"formula": "Y3Mg3Au2Ga", "space_group": "P-62m", "property": "electric field gradients and quadrupole couplings", "method": {"name": "r²SCAN", "program": "dft", "known_error": "These runs use's own PAW data, which differ from the ground state's."}, "notes": ["The gradients are for atoms at rest. Vzz is the tensor's principal value of largest size. A coupling is the size of eQVzz/h, for the isotope's tabulated quadrupole moment Q (Stone, IAEA, INDC(NDS)-0833, 2021).", "Spin–orbit coupling is left out, which can move the gradients at and beside Au. In our tests it moved some heavy elements' by next to nothing, and Bi's in Bi₂Se₃ by over half."], "caution": "Some of these results are doubtful; see the notes after them.", "values": {"sites": {"Y": {"Vzz_1e21_V_per_m2": 4.22, "asymmetry": 0.19}, "Mg": {"Vzz_1e21_V_per_m2": 0.75, "asymmetry": 0.16, "isotope": "25Mg", "quadrupole_coupling_size_MHz": 3.59, "highest_NQR_line_MHz": 1.07}, "Au": {"Vzz_1e21_V_per_m2": 18.5, "asymmetry": 0.0, "Vzz_axis": "along c", "isotope": "197Au", "quadrupole_coupling_size_MHz": 245, "highest_NQR_line_MHz": 122}, "Ga": {"Vzz_1e21_V_per_m2": null}}}, "structure": {"cell": {"a": 7.582, "c": 4.1}, "sites": [["Y", "3f", 0.413, 0, 0], ["Mg", "3g", 0.7551, 0, 0.5], ["Au", "2d", "1/3", "2/3", 0.5], ["Ga", "1a", 0, 0, 0]], "relaxed_in": "r²SCAN", "starting_structure": "a calculated one from the Open Quantum Materials Database"}, "ground_state": {"method": "r²SCAN", "program": "dft", "energy_above_hull_meV_per_atom": 46, "magnetic_order": "none"}, "notes_on_the_results": {"notes": ["In 10²¹ V/m², Vzz comes out as +1.76 (asymmetry 0.00) at Ga. That isn't given as a value, since it changes much with the k-points.", "By Löwdin's projections in the DFT code, Au's d orbitals hold 9.61 electrons, and dxy + dx²−y² − (dxz + dyz)/2 − dz² is +0.02, with z along the axis of Vzz. These counts move charge from anions to cations, so they compare only between sites with like neighbours, and to about 0.03 electron. A positive imbalance makes Vzz more positive, but uneven p orbitals, which aren't counted, often outweigh it.", "The gradient at Au is less sure than the known error says. Those of linear gold(I) were 11 to 38% too small, and those of square-planar gold(III) up to 1.9 mm/s off, most of all where the measured one is near zero.", "At Y and Mg, a coarser mesh of k-points may change the gradient by up to a quarter, or by 0.04 × 10²¹ V/m² where it is small."]}, "run_times": {"this_property": ["r²SCAN single point with electric field gradients (9 atoms, 2,420 k-points): 3.4 min on 4 vCPUs (Intel Xeon).", "r²SCAN single point with electric field gradients on a coarser k-mesh as a check (9 atoms, 1,296 k-points): 1.9 min on 4 vCPUs (Intel Xeon).", "r²SCAN single point (9 atoms, 588 k-points): 29 s on 4 vCPUs (AMD EPYC).", "Together these used 23 vCPU-minutes."]}}